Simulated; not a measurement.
{"formula": "Sc3PSe2", "space_group": "Immm", "property": "optical response and colour of a metal", "method": {"name": "r²SCAN", "program": "dft", "known_error": "In our tests on 21 metals, its reflectance near 633 nm missed the measured one by 4 percentage points in the median, but by 19 to 28 in copper, TiN and AuAl₂, and in an earlier test by 38 in VN."}, "notes": ["The spectrum is that of independent particles, without local fields or spin–orbit coupling. The free electrons' damping isn't calculated, but taken as 0.1 eV. The transitions between bands are smeared by 0.1 eV, and their lifetimes, which would smooth peaks and dips, are left out.", "A reflectance is a flat surface's at normal incidence, and the colour is that of its mirror reflection in daylight. They and ε are means over polarisations. The film is free-standing and has that mean ε, and the sunlight is AM1.5G. The sphere is far smaller than the wavelength, and a value for a range is a mean over photon energy. The dip is the lowest clear local minimum from 390 to 750 nm, and its place is only rough.", "The lowest plasmon is taken as the first energy at which ε₁ rises through zero with an ε₂ under 2, or under 5 if that zero is sharp. The strongest peak of energy loss can lie far higher."], "values": {"unscreened_plasma_energy_of_free_electrons_eV": 4.38, "least_unscreened_plasma_energy_over_polarisations_eV": 2.89, "polarisation_of_plasmon_and_onset": "along b", "lowest_plasmon_eV": 1.81, "interband_onset_eV": null, "width_of_clear_window_above_plasmon_eV": 0.0, "reflectance_percent": {"450 nm": 25, "550 nm": 19, "633 nm": 19, "650 nm": 20}, "permittivity_at_633_nm": {"ε1": 1.6, "ε2": 3.6}, "dip_in_reflectance": {"wavelength_nm": 600, "reflectance_percent": 18}, "interband_ε2": {"0.5 eV": 17, "0.75 eV": 7.2, "1 eV": 9.0, "1.25 eV": 8.0, "1.5 eV": 4.2, "2 eV": 3.3, "3 eV": 5.3, "5 eV": 7.6}, "colour_CIELAB": {"L*": 51, "a*": 3, "b*": -10, "C*": 10}, "sunlight_absorbed_by_an_opaque_piece_percent": 56, "daylight_through_a_10_nm_film_percent": 68, "width_of_hyperbolic_range_eV": 0.0, "absorption_of_a_small_sphere_in_water_um2_per_um3": {"400 to 700 nm": 14, "700 to 1350 nm": 20}, "mean_interband_ε2_from_800_to_2500_nm": 9.0}, "structure": {"cell": {"a": 3.813, "b": 5.375, "c": 11.638}, "sites": [["Sc", "2a", 0, 0, 0], ["Sc", "4i", 0, 0, 0.3512], ["P", "2d", 0.5, 0, 0.5], ["Se", "4j", 0.5, 0, 0.1708]], "relaxed_in": "r²SCAN", "starting_structure": "a calculated one from the Alexandria database"}, "ground_state": {"method": "r²SCAN", "program": "dft", "energy_above_hull_meV_per_atom": 10, "magnetic_order": "none"}, "notes_on_the_results": {"notes": ["The free electrons' plasma energy is 4.38 eV (4.7 along a, 5.3 along b and 2.9 along c). The plasmon is given for light polarised along b, where the crystal conducts best. With the transitions between bands, the lowest plasmon lies at 1.81 eV, where that polarisation's ε₁ rises through zero and ε₂, with the free electrons' part, is 1.8. By axis, the lowest plasmons are: none under 8 eV (a zero at 1.78 eV is too damped) along a, 1.81 eV along b and none under 8 eV (a zero at 0.42 eV is too damped) along c.", "Up to 8 eV, the mean ε₂ of the transitions between bands has local peaks of 21 at 0.6 eV, 9.5 at 1.1 eV and 9.0 at 4.3 eV. For light polarised along b, the ε₂ of the transitions between bands is already over 1 at 0.3 eV, the lowest energy that is looked at, so no onset is given. It is over 1 at the plasmon, so no clear window, in which it would stay under 1, opens there.", "At 633 nm, by axis, ε is 1.6 + 2.9i along a, 2.0 + 1.9i along b and 1.3 + 6.1i along c. Depending on the polarisation, it reflects 16% along a, 10% along b and 30% along c, a contrast of 20 points.", "Between 0.5 and 5 eV, a small sphere of it in water absorbs with its most prominent peak at 1.57 eV, where its cross-section for each volume is 46 μm² per μm³ and ε is −3.4 + 2.0i for the polarisation that absorbs most. The sphere's plasmon needs ε₁ near −3.5 and a small ε₂.", "From 6.83 eV to 7.91 eV, ε₁ is negative for one polarisation and positive for another, and that is the widest of several such stretches. But to count as hyperbolic it has to be larger in size than ε₂ in both, and no such range is 0.05 eV wide. Within that stretch it comes nearest at 7.80 eV, where ε is 0.25 + 5.6i along a, −0.96 + 6.0i along b and −0.20 + 6.0i along c.", "The remaining notes are on the crystal's structure and ground state.", "Another structure of this formula, one from Alexandria in space group C2/m, lies 9 meV per atom below the crystal."]}, "run_times": {"this_property": ["r²SCAN single point with independent-particle optics (6 atoms, 480 k-points, 240-point k-mesh for the optics, 87 bands, k·p interpolation between the k-points): 48 s on 4 vCPUs (AMD EPYC)."]}}